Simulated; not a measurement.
{"formula": "C16H28Cl2N4NiO8", "space_group": "P-1", "property": "electric field gradients and quadrupole couplings", "method": {"name": "r²SCAN+rVV10", "program": "our DFT code", "known_error": "In our tests on 74 crystals, 83 quadrupole couplings of various elements lay typically 10% from the measured ones, and within 25% four times in five, though small ones can be far off."}, "notes": ["The gradients are for atoms at rest. Vzz is the tensor's principal value of largest size. A coupling is the size of eQVzz/h, for the isotope's tabulated quadrupole moment Q (Stone, IAEA, INDC(NDS)-0833, 2021). A site's number counts its element's sites in the structure's order.", "The gradient at Ni is less sure than the known error says. In our repeats of gradients over 0.3 × 10²¹ V/m² that passed our other checks, our DFT code's and VASP's sizes differed by over a quarter at 17 of 48 sites of Ni and 12 of 44 of Ir, against 4% of all others.", "Our tests had no ²H, and no ¹⁴N in a molecule. Where water or a CH₃, NH₃ or NH₄ group turns, a measured coupling is an average, and can be far smaller.", "The remaining notes are on the crystal's structure and ground state.", "In a crystal of molecules, the gap in r²SCAN+rVV10 was typically 35 to 45% narrower than by G₀W₀ in our tests."], "caution": "Some of these results are doubtful; see the notes after them.", "structure": {"cell": {"a": 6.68, "b": 8.779, "c": 9.732, "alpha": 99.14, "beta": 90.58, "gamma": 110.95}, "sites": [["N", "2i", 0.0123, 0.818, 0.8748], ["N", "2i", 0.1386, 0.9277, 0.1296], ["H", "2i", -0.1116, 0.3142, 0.4325], ["H", "2i", 0.0916, 1.0143, 0.6635], ["H", "2i", 0.0797, 0.4086, 0.0524], ["H", "2i", 0.1553, 0.428, 0.4041], ["H", "2i", 0.0573, 0.5622, 0.7009], ["H", "2i", 0.117, 0.1492, 0.4409], ["H", "2i", 0.1172, 0.8062, 0.3719], ["H", "2i", 0.1867, 0.6596, 0.896], ["H", "2i", 0.2109, 0.7224, 0.1563], ["H", "2i", 0.3112, 0.9867, 0.4719], ["H", "2i", 0.3931, 0.8692, 0.3359], ["H", "2i", 0.4162, 0.2367, 0.1808], ["H", "2i", 0.445, 0.8927, 0.7823], ["H", "2i", 0.5034, 0.7589, 0.6441], ["Ni", "1a", 0, 0, 0], ["C", "2i", -0.0041, 0.357, 0.3512], ["C", "2i", 0.0122, 0.2098, 0.2591], ["C", "2i", 0.0653, 0.7011, 0.9466], ["C", "2i", 0.0597, 0.0896, 0.3335], ["C", "2i", 0.1454, 0.7839, 0.0897], ["C", "2i", 0.2261, 0.0216, 0.2706], ["C", "2i", 0.2641, 0.9126, 0.3677], ["C", "2i", 0.437, 0.1612, 0.2547], ["O", "2i", 0.2565, 0.434, 0.8244], ["O", "2i", 0.3494, 0.2794, 0.6305], ["O", "2i", 0.3691, 0.2135, 0.8562], ["O", "2i", 0.3799, 0.5388, 0.199], ["Cl", "2i", 0.3989, 0.3473, 0.7786]], "relaxed_in": "r²SCAN+rVV10", "starting_structure": "a measured one from the Crystallography Open Database"}, "values": {"sites": {"N1": {"Vzz_1e21_V_per_m2": -3.41, "asymmetry": 0.85, "isotope": "14N", "quadrupole_coupling_size_MHz": 1.68, "highest_NQR_line_MHz": 1.62}, "N2": {"Vzz_1e21_V_per_m2": -3.67, "asymmetry": 0.1, "isotope": "14N", "quadrupole_coupling_size_MHz": 1.82, "highest_NQR_line_MHz": 1.41}, "H1": {"Vzz_1e21_V_per_m2": 2.78, "asymmetry": 0.04, "isotope": "2H", "quadrupole_coupling_size_MHz": 0.192, "highest_NQR_line_MHz": 0.146}, "H2": {"Vzz_1e21_V_per_m2": 2.6, "asymmetry": 0.04, "isotope": "2H", "quadrupole_coupling_size_MHz": 0.18, "highest_NQR_line_MHz": 0.137}, "H3": {"Vzz_1e21_V_per_m2": 2.59, "asymmetry": 0.07, "isotope": "2H", "quadrupole_coupling_size_MHz": 0.179, "highest_NQR_line_MHz": 0.137}, "H4": {"Vzz_1e21_V_per_m2": 2.73, "asymmetry": 0.05, "isotope": "2H", "quadrupole_coupling_size_MHz": 0.189, "highest_NQR_line_MHz": 0.144}, "H5": {"Vzz_1e21_V_per_m2": 2.77, "asymmetry": 0.05, "isotope": "2H", "quadrupole_coupling_size_MHz": 0.191, "highest_NQR_line_MHz": 0.146}, "H6": {"Vzz_1e21_V_per_m2": 2.65, "asymmetry": 0.06, "isotope": "2H", "quadrupole_coupling_size_MHz": 0.183, "highest_NQR_line_MHz": 0.14}, "H7": {"Vzz_1e21_V_per_m2": 2.74, "asymmetry": 0.03, "isotope": "2H", "quadrupole_coupling_size_MHz": 0.189, "highest_NQR_line_MHz": 0.143}, "H8": {"Vzz_1e21_V_per_m2": 2.59, "asymmetry": 0.08, "isotope": "2H", "quadrupole_coupling_size_MHz": 0.179, "highest_NQR_line_MHz": 0.138}, "H9": {"Vzz_1e21_V_per_m2": 2.68, "asymmetry": 0.06, "isotope": "2H", "quadrupole_coupling_size_MHz": 0.185, "highest_NQR_line_MHz": 0.142}, "H10": {"Vzz_1e21_V_per_m2": 2.78, "asymmetry": 0.03, "isotope": "2H", "quadrupole_coupling_size_MHz": 0.192, "highest_NQR_line_MHz": 0.145}, "H11": {"Vzz_1e21_V_per_m2": 2.76, "asymmetry": 0.01, "isotope": "2H", "quadrupole_coupling_size_MHz": 0.191, "highest_NQR_line_MHz": 0.143}, "H12": {"Vzz_1e21_V_per_m2": 2.73, "asymmetry": 0.04, "isotope": "2H", "quadrupole_coupling_size_MHz": 0.188, "highest_NQR_line_MHz": 0.143}, "H13": {"Vzz_1e21_V_per_m2": 2.76, "asymmetry": 0.04, "isotope": "2H", "quadrupole_coupling_size_MHz": 0.191, "highest_NQR_line_MHz": 0.145}, "H14": {"Vzz_1e21_V_per_m2": 2.77, "asymmetry": 0.04, "isotope": "2H", "quadrupole_coupling_size_MHz": 0.191, "highest_NQR_line_MHz": 0.145}, "Ni": {"Vzz_1e21_V_per_m2": -15.7, "asymmetry": 0.08, "isotope": "61Ni", "quadrupole_coupling_size_MHz": 61.6, "highest_NQR_line_MHz": 30.8}, "C1": {"Vzz_1e21_V_per_m2": 1.06, "asymmetry": 0.74}, "C2": {"Vzz_1e21_V_per_m2": 4.32, "asymmetry": 0.29}, "C3": {"Vzz_1e21_V_per_m2": 2.97, "asymmetry": 0.17}, "C4": {"Vzz_1e21_V_per_m2": -1.01, "asymmetry": 0.94}, "C5": {"Vzz_1e21_V_per_m2": 4.4, "asymmetry": 0.39}, "C6": {"Vzz_1e21_V_per_m2": 2.64, "asymmetry": 0.23}, "C7": {"Vzz_1e21_V_per_m2": 0.91, "asymmetry": 0.32}, "C8": {"Vzz_1e21_V_per_m2": 1.05, "asymmetry": 0.37}, "O1": {"Vzz_1e21_V_per_m2": 19.6, "asymmetry": 0.03, "isotope": "17O", "quadrupole_coupling_size_MHz": 12.1, "highest_NQR_line_MHz": 3.64}, "O2": {"Vzz_1e21_V_per_m2": 19.8, "asymmetry": 0.01, "isotope": "17O", "quadrupole_coupling_size_MHz": 12.2, "highest_NQR_line_MHz": 3.67}, "O3": {"Vzz_1e21_V_per_m2": 19.7, "asymmetry": 0.02, "isotope": "17O", "quadrupole_coupling_size_MHz": 12.2, "highest_NQR_line_MHz": 3.66}, "O4": {"Vzz_1e21_V_per_m2": 19.5, "asymmetry": 0.03, "isotope": "17O", "quadrupole_coupling_size_MHz": 12.1, "highest_NQR_line_MHz": 3.62}, "Cl": {"Vzz_1e21_V_per_m2": 0.157, "asymmetry": 0.57, "Vzz_axis": "at 44° to its shortest bond (to O)", "isotope": "35Cl", "quadrupole_coupling_size_MHz": 0.311, "highest_NQR_line_MHz": 0.163}}}, "ground_state": {"method": "r²SCAN+rVV10", "program": "our DFT code", "energy_above_hull_meV_per_atom": 457, "magnetic_order": "none"}, "notes_on_the_results": {"notes": ["By Löwdin's projections, Cl's p orbital along the axis of Vzz holds 1.01 electrons, and the two across it 1.01 each on average. These counts move charge from anions to cations, so they compare only between sites with like neighbours, and to about 0.03 electron. In our tests an imbalance of under 0.2 electron followed the gradient poorly.", "Where the asymmetry is near 1, Vzz's sign and axis say little.", "The remaining notes are on the crystal's structure and ground state.", "Its volume ends 8% smaller than in the measured structure from which it began. The calculation leaves out thermal and zero-point expansion."]}, "run_times": {"this_property": ["Our DFT code, r²SCAN+rVV10 single point with electric field gradients (59 atoms, 80 k-points): 31 s on 16 vCPUs (Intel Xeon).", "Our DFT code, r²SCAN+rVV10 single point (59 atoms, 80 k-points): 32 s on 16 vCPUs (AMD EPYC).", "Together these used 17 vCPU-minutes."]}}